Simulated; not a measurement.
{"series": "Crystals in Pm-3m with 1 C, 1 Tl and 3 X in the primitive cell: Hall coefficients", "what_changes": "the element X, and at times its site or the structure's type", "about": "These values are gathered from the members' own records, and the series may have further members that aren't given here. A pair of members is compared in the methods that have both. The methods disagree on it if two put it in opposite orders, each by more than any stated margin, and it's otherwise too close to tell if one is within that margin. Signs are counted likewise. A percentage is null where the mean size is within the margin. Agreement between methods doesn't show that they're right.", "quantities": [{"quantity": "the mean weak-field Hall coefficient at 295 K, for equal mean free paths, in 1e-10 m³/C", "methods_and_checks": ["Plane-wave PAW DFT, on perfect crystals at zero pressure, some of which may really be disordered, or stable only at another pressure or temperature. The main method is r²SCAN. Every method takes the main one's 0 K lattice. The transport is semiclassical, and the scattering isn't calculated: all states are assumed to have equal paths. The mean is a third of the Hall tensor's trace, and is negative for electrons. Our Hall coefficients missed their lab check, which was fixed beforehand for equal paths. In 15 nonmagnetic compounds at room temperature, two of them silicides and none an aluminide, the main method's differed from the measured ones by a median 59%, with one sign wrong, and 5 of 14 elements' signs were wrong too. For equal times the compounds' differed by 57%, with no sign wrong. With the phonons' own scattering they differed by 39%, with no sign wrong, in the 14 that gave a value. Most of the measurements are of films or were read off figures, and three doubtful ones were left out. Other studies of three of our worst misses, which we looked for only afterwards, differ from those used by up to tenfold and lie nearer to ours, so these figures may overstate our errors up to twofold."], "members": [{"member": "Sc3TlC (Pm-3m)", "note": "In r²SCAN, PBEsol, LAK, HSE06 and r²SCAN with spin–orbit coupling its Fermi surface is small, so a slight shift of its bands or slight doping could change these values greatly.", "r²SCAN": -173.0, "PBEsol": -108.0, "LAK": -184.0, "HSE06": -263.0, "r²SCAN with spin–orbit coupling": -123.0}, {"member": "Y3TlC (Pm-3m)", "note": "In r²SCAN, PBEsol, LAK, HSE06 and r²SCAN with spin–orbit coupling its Fermi surface is small, so a slight shift of its bands or slight doping could change these values greatly. In r²SCAN with spin–orbit coupling the Hall tensor's terms change sharply with energy, which our row of energies may not resolve, so at 295 K it may be 10% off or more.", "r²SCAN": -254.0, "PBEsol": -140.0, "LAK": -219.0, "HSE06": -270.0, "r²SCAN with spin–orbit coupling": -174.0}, {"member": "La3TlC (Pm-3m)", "note": "In r²SCAN its bands' parts of the mean Hall coefficient for equal paths nearly cancel, so unequal scattering could change even its sign. In HSE06 the Hall tensor's terms change sharply with energy, which our row of energies may not resolve, so at 295 K it may be 10% off or more.", "r²SCAN": 7.11, "PBEsol": 4.97, "LAK": 6.57, "HSE06": 7.36, "r²SCAN with spin–orbit coupling": 4.71}, {"member": "Lu3TlC (Pm-3m)", "note": "In r²SCAN, PBEsol, LAK, HSE06 and r²SCAN with spin–orbit coupling its Fermi surface is small, so a slight shift of its bands or slight doping could change these values greatly.", "r²SCAN": -170.0, "PBEsol": -157.0, "LAK": -151.0, "HSE06": -172.0, "r²SCAN with spin–orbit coupling": -319.0}], "agreement": {"margin": 0.05, "all methods": {"on_each_member's_sign": {"agree": 4, "disagree": 0}, "on_each_pair's_order": {"agree": 4, "disagree": 2}}, "PBEsol against r²SCAN": {"on_each_member's_sign": {"agree": 4, "disagree": 0}, "on_each_pair's_order": {"agree": 4, "disagree": 2}, "mean_difference": 47.5, "mean_absolute_difference_as_percent_of_the_mean_size": 32.1, "mean_absolute_difference_in_changes_between_members_as_percent_of_their_mean_size": 50.9}, "LAK against r²SCAN": {"on_each_member's_sign": {"agree": 4, "disagree": 0}, "on_each_pair's_order": {"agree": 6, "disagree": 0}, "mean_difference": 10.6, "mean_absolute_difference_as_percent_of_the_mean_size": 10.8, "mean_absolute_difference_in_changes_between_members_as_percent_of_their_mean_size": 20.0}, "HSE06 against r²SCAN": {"on_each_member's_sign": {"agree": 4, "disagree": 0}, "on_each_pair's_order": {"agree": 6, "disagree": 0}, "mean_difference": -26.9, "mean_absolute_difference_as_percent_of_the_mean_size": 17.9, "mean_absolute_difference_in_changes_between_members_as_percent_of_their_mean_size": 36.2}, "r²SCAN with spin–orbit coupling against r²SCAN": {"on_each_member's_sign": {"agree": 4, "disagree": 0}, "on_each_pair's_order": {"agree": 4, "disagree": 2}, "mean_difference": -5.35, "mean_absolute_difference_as_percent_of_the_mean_size": 46.6, "mean_absolute_difference_in_changes_between_members_as_percent_of_their_mean_size": 94.0}}}, {"quantity": "the mean weak-field Hall coefficient at 295 K, for equal relaxation times, in 1e-10 m³/C", "methods_and_checks": ["Plane-wave PAW DFT, on perfect crystals at zero pressure, some of which may really be disordered, or stable only at another pressure or temperature. The main method is r²SCAN. Every method takes the main one's 0 K lattice. The transport is semiclassical, and the scattering isn't calculated: all states are assumed to have equal times. The mean is a third of the Hall tensor's trace, and is negative for electrons. Our Hall coefficients missed their lab check, which was fixed beforehand for equal paths. In 15 nonmagnetic compounds at room temperature, two of them silicides and none an aluminide, the main method's differed from the measured ones by a median 59%, with one sign wrong, and 5 of 14 elements' signs were wrong too. For equal times the compounds' differed by 57%, with no sign wrong. With the phonons' own scattering they differed by 39%, with no sign wrong, in the 14 that gave a value. Most of the measurements are of films or were read off figures, and three doubtful ones were left out. Other studies of three of our worst misses, which we looked for only afterwards, differ from those used by up to tenfold and lie nearer to ours, so these figures may overstate our errors up to twofold."], "members": [{"member": "Sc3TlC (Pm-3m)", "note": "In r²SCAN, PBEsol, LAK, HSE06 and r²SCAN with spin–orbit coupling its Fermi surface is small, so a slight shift of its bands or slight doping could change these values greatly.", "r²SCAN": -126.0, "PBEsol": -186.0, "LAK": -122.0, "HSE06": -127.0, "r²SCAN with spin–orbit coupling": -101.0}, {"member": "Y3TlC (Pm-3m)", "note": "In r²SCAN, PBEsol, LAK, HSE06 and r²SCAN with spin–orbit coupling its Fermi surface is small, so a slight shift of its bands or slight doping could change these values greatly. In r²SCAN with spin–orbit coupling the Hall tensor's terms change sharply with energy, which our row of energies may not resolve, so at 295 K it may be 10% off or more.", "r²SCAN": -327.0, "PBEsol": -467.0, "LAK": -229.0, "HSE06": -231.0, "r²SCAN with spin–orbit coupling": -284.0}, {"member": "La3TlC (Pm-3m)", "note": "In r²SCAN its bands' parts of the mean Hall coefficient for equal paths nearly cancel, so unequal scattering could change even its sign. In HSE06 the Hall tensor's terms change sharply with energy, which our row of energies may not resolve, so at 295 K it may be 10% off or more.", "r²SCAN": 13.0, "PBEsol": 7.85, "LAK": 15.5, "HSE06": 17.5, "r²SCAN with spin–orbit coupling": 6.11}, {"member": "Lu3TlC (Pm-3m)", "note": "In r²SCAN, PBEsol, LAK, HSE06 and r²SCAN with spin–orbit coupling its Fermi surface is small, so a slight shift of its bands or slight doping could change these values greatly.", "r²SCAN": -141.0, "PBEsol": -217.0, "LAK": -104.0, "HSE06": -109.0, "r²SCAN with spin–orbit coupling": -153.0}], "agreement": {"margin": 0.05, "all methods": {"on_each_member's_sign": {"agree": 4, "disagree": 0}, "on_each_pair's_order": {"agree": 5, "disagree": 1}}, "PBEsol against r²SCAN": {"on_each_member's_sign": {"agree": 4, "disagree": 0}, "on_each_pair's_order": {"agree": 6, "disagree": 0}, "mean_difference": -70.3, "mean_absolute_difference_as_percent_of_the_mean_size": 46.3, "mean_absolute_difference_in_changes_between_members_as_percent_of_their_mean_size": 40.6}, "LAK against r²SCAN": {"on_each_member's_sign": {"agree": 4, "disagree": 0}, "on_each_pair's_order": {"agree": 5, "disagree": 1}, "mean_difference": 35.4, "mean_absolute_difference_as_percent_of_the_mean_size": 23.3, "mean_absolute_difference_in_changes_between_members_as_percent_of_their_mean_size": 30.9}, "HSE06 against r²SCAN": {"on_each_member's_sign": {"agree": 4, "disagree": 0}, "on_each_pair's_order": {"agree": 5, "disagree": 1}, "mean_difference": 32.9, "mean_absolute_difference_as_percent_of_the_mean_size": 22.0, "mean_absolute_difference_in_changes_between_members_as_percent_of_their_mean_size": 30.8}, "r²SCAN with spin–orbit coupling against r²SCAN": {"on_each_member's_sign": {"agree": 4, "disagree": 0}, "on_each_pair's_order": {"agree": 6, "disagree": 0}, "mean_difference": 12.3, "mean_absolute_difference_as_percent_of_the_mean_size": 14.3, "mean_absolute_difference_in_changes_between_members_as_percent_of_their_mean_size": 19.0}}}, {"quantity": "the transverse magnetoresistance at 295 K, in 10 T and for a path of 10 nm, in %", "methods_and_checks": ["Plane-wave PAW DFT, on perfect crystals at zero pressure, some of which may really be disordered, or stable only at another pressure or temperature. The main method is r²SCAN. Every method takes the main one's 0 K lattice. The transport is semiclassical, and the scattering isn't calculated: all states are assumed to have equal paths. It's a mean over three axes at right angles, and has no lab check."], "members": [{"member": "Sc3TlC (Pm-3m)", "note": "In r²SCAN, PBEsol, LAK, HSE06 and r²SCAN with spin–orbit coupling its Fermi surface is small, so a slight shift of its bands or slight doping could change these values greatly.", "r²SCAN": 6.8, "PBEsol": 6.5, "LAK": 6.1, "HSE06": 6.8, "r²SCAN with spin–orbit coupling": 5.9}, {"member": "Y3TlC (Pm-3m)", "note": "In r²SCAN, PBEsol, LAK, HSE06 and r²SCAN with spin–orbit coupling its Fermi surface is small, so a slight shift of its bands or slight doping could change these values greatly.", "r²SCAN": 8.5, "PBEsol": 8.2, "LAK": 7.9, "HSE06": 8.2, "r²SCAN with spin–orbit coupling": 7.9}, {"member": "La3TlC (Pm-3m)", "r²SCAN": 5.4, "PBEsol": 3.7, "LAK": 6.6, "HSE06": 6.1, "r²SCAN with spin–orbit coupling": 3.8}, {"member": "Lu3TlC (Pm-3m)", "note": "In r²SCAN, PBEsol, LAK, HSE06 and r²SCAN with spin–orbit coupling its Fermi surface is small, so a slight shift of its bands or slight doping could change these values greatly.", "r²SCAN": 7.6, "PBEsol": 8.0, "LAK": 7.8, "HSE06": 7.8, "r²SCAN with spin–orbit coupling": 6.7}], "agreement": {"margin": 0.01, "all methods": {"on_each_member's_sign": {"agree": 4, "disagree": 0}, "on_each_pair's_order": {"agree": 5, "disagree": 1}}, "PBEsol against r²SCAN": {"on_each_member's_sign": {"agree": 4, "disagree": 0}, "on_each_pair's_order": {"agree": 6, "disagree": 0}, "mean_difference": -0.475, "mean_absolute_difference_as_percent_of_the_mean_size": 9.5, "mean_absolute_difference_in_changes_between_members_as_percent_of_their_mean_size": 62.4}, "LAK against r²SCAN": {"on_each_member's_sign": {"agree": 4, "disagree": 0}, "on_each_pair's_order": {"agree": 5, "disagree": 1}, "mean_difference": 0.025, "mean_absolute_difference_as_percent_of_the_mean_size": 9.5, "mean_absolute_difference_in_changes_between_members_as_percent_of_their_mean_size": 64.4}, "HSE06 against r²SCAN": {"on_each_member's_sign": {"agree": 4, "disagree": 0}, "on_each_pair's_order": {"agree": 6, "disagree": 0}, "mean_difference": 0.15, "mean_absolute_difference_as_percent_of_the_mean_size": 4.2, "mean_absolute_difference_in_changes_between_members_as_percent_of_their_mean_size": 31.7}, "r²SCAN with spin–orbit coupling against r²SCAN": {"on_each_member's_sign": {"agree": 4, "disagree": 0}, "on_each_pair's_order": {"agree": 6, "disagree": 0}, "mean_difference": -1.0, "mean_absolute_difference_as_percent_of_the_mean_size": 14.1, "mean_absolute_difference_in_changes_between_members_as_percent_of_their_mean_size": 29.7}}}]}